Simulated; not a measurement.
{"formula": "C15H12N2O2", "space_group": "P-1", "property": "electric field gradients and quadrupole couplings", "method": {"name": "r²SCAN+rVV10", "program": "dft", "known_error": "In our tests on 74 crystals, 83 quadrupole couplings of various elements lay typically 10% from the measured ones, and within 25% four times in five, though small ones can be far off."}, "notes": ["The gradients are for atoms at rest. Vzz is the tensor's principal value of largest size. A coupling is the size of eQVzz/h, for the isotope's tabulated quadrupole moment Q (Stone, IAEA, INDC(NDS)-0833, 2021). A site's number counts its element's sites in the structure's order.", "Our tests had no ²H, and no ¹⁴N in a molecule. Where water or a CH₃, NH₃ or NH₄ group turns, a measured coupling is an average, and can be far smaller.", "The remaining notes are on the crystal's structure and ground state.", "In a crystal of molecules, the gap in r²SCAN+rVV10 was typically 35 to 45% narrower than by G₀W₀ in our tests."], "values": {"sites": {"C1": {"Vzz_1e21_V_per_m2": 3.75, "asymmetry": 0.11}, "C2": {"Vzz_1e21_V_per_m2": 3.0, "asymmetry": 0.06}, "C3": {"Vzz_1e21_V_per_m2": 3.27, "asymmetry": 0.07}, "C4": {"Vzz_1e21_V_per_m2": 3.45, "asymmetry": 0.69}, "C5": {"Vzz_1e21_V_per_m2": 2.45, "asymmetry": 0.6}, "C6": {"Vzz_1e21_V_per_m2": -0.85, "asymmetry": 0.79}, "C7": {"Vzz_1e21_V_per_m2": 2.32, "asymmetry": 0.62}, "C8": {"Vzz_1e21_V_per_m2": 3.18, "asymmetry": 0.08}, "C9": {"Vzz_1e21_V_per_m2": 2.89, "asymmetry": 0.52}, "C10": {"Vzz_1e21_V_per_m2": 2.99, "asymmetry": 0.06}, "C11": {"Vzz_1e21_V_per_m2": 3.63, "asymmetry": 0.19}, "C12": {"Vzz_1e21_V_per_m2": 3.34, "asymmetry": 0.38}, "C13": {"Vzz_1e21_V_per_m2": 3.45, "asymmetry": 0.69}, "C14": {"Vzz_1e21_V_per_m2": 3.39, "asymmetry": 0.11}, "C15": {"Vzz_1e21_V_per_m2": 2.92, "asymmetry": 0.52}, "H1": {"Vzz_1e21_V_per_m2": 2.86, "asymmetry": 0.05, "isotope": "2H", "quadrupole_coupling_size_MHz": 0.198, "highest_NQR_line_MHz": 0.151}, "H2": {"Vzz_1e21_V_per_m2": 2.76, "asymmetry": 0.02, "isotope": "2H", "quadrupole_coupling_size_MHz": 0.191, "highest_NQR_line_MHz": 0.144}, "H3": {"Vzz_1e21_V_per_m2": 2.83, "asymmetry": 0.04, "isotope": "2H", "quadrupole_coupling_size_MHz": 0.196, "highest_NQR_line_MHz": 0.149}, "H4": {"Vzz_1e21_V_per_m2": 2.64, "asymmetry": 0.02, "isotope": "2H", "quadrupole_coupling_size_MHz": 0.182, "highest_NQR_line_MHz": 0.138}, "H5": {"Vzz_1e21_V_per_m2": 2.76, "asymmetry": 0.07, "isotope": "2H", "quadrupole_coupling_size_MHz": 0.191, "highest_NQR_line_MHz": 0.147}, "H6": {"Vzz_1e21_V_per_m2": 2.71, "asymmetry": 0.07, "isotope": "2H", "quadrupole_coupling_size_MHz": 0.187, "highest_NQR_line_MHz": 0.144}, "H7": {"Vzz_1e21_V_per_m2": 2.86, "asymmetry": 0.08, "isotope": "2H", "quadrupole_coupling_size_MHz": 0.198, "highest_NQR_line_MHz": 0.152}, "H8": {"Vzz_1e21_V_per_m2": 2.9, "asymmetry": 0.04, "isotope": "2H", "quadrupole_coupling_size_MHz": 0.2, "highest_NQR_line_MHz": 0.153}, "H9": {"Vzz_1e21_V_per_m2": 2.65, "asymmetry": 0.04, "isotope": "2H", "quadrupole_coupling_size_MHz": 0.183, "highest_NQR_line_MHz": 0.139}, "H10": {"Vzz_1e21_V_per_m2": 2.77, "asymmetry": 0.04, "isotope": "2H", "quadrupole_coupling_size_MHz": 0.191, "highest_NQR_line_MHz": 0.145}, "H11": {"Vzz_1e21_V_per_m2": 2.71, "asymmetry": 0.07, "isotope": "2H", "quadrupole_coupling_size_MHz": 0.187, "highest_NQR_line_MHz": 0.144}, "H12": {"Vzz_1e21_V_per_m2": 2.82, "asymmetry": 0.08, "isotope": "2H", "quadrupole_coupling_size_MHz": 0.195, "highest_NQR_line_MHz": 0.15}, "O1": {"Vzz_1e21_V_per_m2": -15.5, "asymmetry": 0.03, "isotope": "17O", "quadrupole_coupling_size_MHz": 9.59, "highest_NQR_line_MHz": 2.88}, "O2": {"Vzz_1e21_V_per_m2": -15.6, "asymmetry": 0.05, "isotope": "17O", "quadrupole_coupling_size_MHz": 9.65, "highest_NQR_line_MHz": 2.89}, "N1": {"Vzz_1e21_V_per_m2": -6.76, "asymmetry": 0.14, "Vzz_axis": "at 90° to its shortest bond (to C)", "isotope": "14N", "quadrupole_coupling_size_MHz": 3.34, "highest_NQR_line_MHz": 2.62}, "N2": {"Vzz_1e21_V_per_m2": -9.51, "asymmetry": 0.28, "Vzz_axis": "at 59° to its shortest bond (to C)", "isotope": "14N", "quadrupole_coupling_size_MHz": 4.7, "highest_NQR_line_MHz": 3.86}}}, "structure": {"cell": {"a": 5.261, "b": 10.009, "c": 11.976, "alpha": 69.18, "beta": 86.94, "gamma": 83.46}, "sites": [["C", "2i", 0.0025, 0.1457, 0.0272], ["C", "2i", 0.0454, 0.0795, 0.1489], ["C", "2i", 0.0375, 0.4283, 0.2179], ["C", "2i", 0.0672, 0.6984, 0.4172], ["C", "2i", 0.0909, 0.5925, 0.3555], ["C", "2i", 0.1082, 0.9669, 0.6386], ["C", "2i", 0.1203, 0.3789, 0.7178], ["C", "2i", 0.1519, 0.4601, 0.7873], ["C", "2i", 0.144, 0.9004, 0.771], ["C", "2i", 0.2284, 0.7716, 0.0108], ["C", "2i", 0.2495, 0.3999, 0.291], ["C", "2i", 0.2579, 0.0978, 0.5823], ["C", "2i", 0.2818, 0.2534, 0.7058], ["C", "2i", 0.2789, 0.4821, 0.3616], ["C", "2i", 0.4058, 0.7587, 0.9241], ["H", "2i", 0.0199, 0.3625, 0.1643], ["H", "2i", 0.0944, 0.0004, 0.3811], ["H", "2i", 0.148, 0.1325, 0.9632], ["H", "2i", 0.1748, 0.8872, 0.5975], ["H", "2i", 0.2234, 0.0143, 0.1817], ["H", "2i", 0.2454, 0.1368, 0.4851], ["H", "2i", 0.2719, 0.7203, 0.1047], ["H", "2i", 0.3174, 0.438, 0.8436], ["H", "2i", 0.3942, 0.3134, 0.291], ["H", "2i", 0.4442, 0.4584, 0.4184], ["H", "2i", 0.4588, 0.0709, 0.6072], ["H", "2i", 0.411, 0.305, 0.0503], ["O", "2i", 0.2102, 0.7121, 0.4879], ["O", "2i", 0.4778, 0.1919, 0.7571], ["N", "2i", 0.1616, 0.2152, 0.6219], ["N", "2i", 0.3672, 0.8212, 0.807]], "relaxed_in": "r²SCAN+rVV10", "starting_structure": "a measured one from the Crystallography Open Database"}, "ground_state": {"method": "r²SCAN+rVV10", "program": "dft", "energy_above_hull_meV_per_atom": 192, "magnetic_order": "none"}, "notes_on_the_results": {"notes": ["By Löwdin's projections, N1's p orbital along the axis of Vzz holds 1.54 electrons, and the two across it 1.19 each on average; N2's p orbital along the axis of Vzz holds 1.62 electrons, and the two across it 1.15 each on average. These counts move charge from anions to cations, so they compare only between sites with like neighbours, and to about 0.03 electron. In our tests such counts followed large changes of a gradient, but not always those of about 10%."]}, "run_times": {"this_property": ["r²SCAN+rVV10 single point with electric field gradients (62 atoms, 84 k-points): 39 s on 16 vCPUs (Intel Xeon).", "r²SCAN+rVV10 single point (62 atoms, 84 k-points): 59 s on 16 vCPUs (Intel Xeon).", "Together these used 26 vCPU-minutes."]}}